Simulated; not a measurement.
{"material": "amorphous SiO₂/largely crystalline HfO₂ with an oxide layer of 50% Ag and 50% Mg", "family": "dipole layers between amorphous silica and largely crystalline hafnia", "design": {"dopant": "Mg", "codopant": "Ag", "share": 50}, "added_cations_1e14_per_cm2": {"Ag": 3.63, "Mg": 3.63}, "method": "Learned potentials made this structure. NEP89 quenched the two films, and PET-MAD relaxed them, and then, with every mass set to 25 u, melted the middle of the stack at 5000 K, held it at 3200 K for 4.5 ps, cooled it to 1400 K in 9 ps and then to 100 K, and relaxed it. r²SCAN at 500 eV (PAW, Γ point, dipole correction) then relaxed it for up to 12 steps, towards 0.12 eV/Å. Atoms tagged 0 stayed where the potentials put them, and those tagged 2 moved as one body. The undoped stacks' and crystalline oxides' values were calculated beforehand in the DFT code, with the same PAW files. A threshold shift is the vacuum step of a blank, which is the same stack with a layer of HfO₂, less this stack's.", "check_against_measurements": "This method missed its check: for six elements, differences between mean shifts were 0.32 V off, where 0.25 was allowed and predicting no change gives 0.44. That supports a large change's direction, and not its size. The other quantities are unchecked. No measured shift was compared for Ag.", "limits": "There is no silicon channel, gate metal or fixed charge, and the layer was put at the interface by hand. The potentials have no explicit long-range electrostatics. PET-MAD's energies favour large dipoles more than r²SCAN's do, so it probably exaggerates differences between layers. The slab's free faces can set its gap. The melt's height is fixed by an assumed volume for each oxide, which the added thickness mostly repeats.", "note": "This is one small glass. Its step scatters from glass to glass by 0.6 to 1.2 V, depending on the layer, so only the mean of many is a prediction. A state's shares are as the DFT code divides it among the atoms, and another division would give other shares.", "zero_of_the_shifts": "The blank only adds HfO₂ to HfO₂, which should shift nothing, yet its vacuum step lies 0.26 ± 0.05 V from that of the stack with no layer, for an unknown cause. So the zero of these shifts is unsure by about that much, and those from the blank were mostly more negative than the measured ones.", "threshold_shift_of_all_cells_V": {"mean": -0.776, "standard_error": 0.081, "cells": 123, "mean_from_the_stack_with_no_layer": -0.506}, "r2SCAN": {"vacuum_step_hafnia_less_silica_eV": -1.338, "slab_gap_eV": 2.939, "highest_filled_state_shares": {"Si": 0.01, "O": 0.45, "Hf": 0.01, "Mg": 0.0, "Ag": 0.53}, "lowest_empty_state_shares": {"Si": 0.03, "O": 0.45, "Hf": 0.12, "Mg": 0.02, "Ag": 0.37}, "threshold_shift_V": 0.098, "largest_force_left_eV_per_angstrom": 0.081, "dopants": {"Ag": {"effective_coordination_number": 2.12, "oxygen_bond_angstrom": 2.149, "share_of_its_oxygens_on_Si": 0.67, "share_of_its_oxygens_on_Hf": 0.5}, "Mg": {"effective_coordination_number": 4.17, "oxygen_bond_angstrom": 2.014, "share_of_its_oxygens_on_Si": 0.64, "share_of_its_oxygens_on_Hf": 0.57}}, "Si_O_Si_bridges": 41, "oxygens_on_one_Si": 14, "O_O_bonds": 0}, "structure_from_the_learned_potentials": {"cell_angstrom": [10.5, 10.5, 28.0], "elements": "Si Si O O O O Si Si O Si Si Si O O Si O O O O O Si Si Si O Si Si O O Si Si O Si O O O O O Si Si O O O O O O O O O O O Si O Si O O O Si O O O Si O O O O O O O O Si Si O O O O O Hf Hf Hf O O O Hf O O O O O Hf O Hf O Hf O O O O Hf O O Hf O Hf Hf Hf O O Hf Hf O Hf O O O O O Hf O O O O O Hf Hf Hf O Hf O Hf O O O O O O Hf O O O O O Hf O Hf O Mg O O Ag O Mg O O Ag Mg Mg Ag Ag", "tags": "11101110100010000010101010011111000100001110011001001010010111100110010111211111121212222121212112221222111211222212111221212112221111222222112111111111111111", "positions_angstrom": [[0.601, 9.331, 13.966], [8.244, 0.958, 9.265], [2.022, 5.807, 9.658], [2.651, 1.291, 7.249], [4.912, 0.801, 12.487], [6.12, 9.046, 11.928], [4.672, 9.692, 12.327], [8.625, 1.405, 6.14], [7.889, 7.016, 12.555], [2.862, 2.906, 7.18], [1.826, 6.92, 8.532], [10.411, 3.842, 6.09], [4.203, 9.038, 13.724], [6.499, 3.457, 7.413], [7.624, 4.631, 7.457], [4.256, 3.054, 6.258], [7.015, 5.874, 6.633], [8.949, 10.359, 5.717], [5.481, 6.55, 11.57], [7.37, 8.236, 5.591], [0.271, 0.544, 11.225], [3.783, 0.12, 7.287], [2.655, 4.357, 9.949], [3.461, 9.398, 6.256], [6.78, 7.601, 11.591], [7.291, 8.768, 8.798], [8.755, 1.414, 7.783], [2.908, 5.741, 15.108], [0.22, 3.595, 11.582], [7.761, 3.894, 10.297], [0.081, 2.016, 11.95], [5.178, 4.983, 11.836], [2.096, 7.242, 5.386], [6.136, 8.044, 7.908], [7.091, 1.838, 5.654], [0.268, 5.644, 15.551], [9.135, 4.276, 7.003], [0.604, 6.722, 5.874], [6.324, 7.329, 6.444], [3.176, 3.6, 8.638], [0.192, 2.859, 15.525], [0.514, 10.054, 12.486], [7.66, 2.323, 9.935], [7.843, 4.937, 9.021], [9.776, 2.42, 5.508], [7.448, 7.869, 10.114], [1.708, 8.349, 9.35], [1.421, 3.504, 6.673], [3.222, 7.095, 7.709], [9.186, 4.141, 11.113], [3.409, 7.758, 6.231], [8.639, 8.682, 7.838], [4.278, 4.804, 14.988], [4.869, 7.239, 5.722], [3.525, 9.311, 11.21], [10.0, 7.893, 5.609], [8.78, 8.806, 6.19], [1.566, 0.307, 10.248], [7.026, 10.352, 9.045], [6.555, 4.214, 11.349], [9.806, 4.26, 15.429], [4.717, 4.63, 13.378], [1.388, 3.51, 10.474], [5.224, 0.85, 7.062], [3.758, 9.966, 8.748], [8.79, 4.572, 14.263], [3.899, 4.486, 10.964], [0.204, 5.249, 5.253], [0.657, 6.54, 7.491], [2.634, 9.602, 9.895], [5.748, 2.313, 6.541], [9.43, 0.387, 10.256], [3.577, 5.718, 18.293], [6.01, 2.283, 19.109], [7.773, 2.421, 22.742], [0.832, 2.33, 19.01], [7.169, 5.914, 17.316], [4.809, 4.111, 18.673], [4.532, 7.671, 18.558], [3.179, 7.804, 16.977], [3.504, 2.6, 18.483], [2.524, 5.925, 22.735], [9.889, 7.62, 18.631], [10.215, 2.424, 22.684], [7.851, 2.04, 15.313], [7.775, 5.919, 22.737], [2.517, 9.424, 22.739], [10.169, 7.676, 20.728], [8.92, 7.673, 22.314], [0.63, 7.803, 16.976], [6.333, 9.42, 21.214], [0.662, 0.732, 17.001], [8.921, 0.67, 22.316], [8.742, 9.296, 18.992], [7.446, 4.167, 20.925], [5.537, 5.584, 15.681], [0.538, 7.703, 13.796], [3.667, 0.672, 22.314], [4.919, 0.671, 20.73], [7.448, 0.668, 20.928], [1.941, 2.369, 17.06], [4.92, 7.67, 20.728], [3.667, 7.674, 22.311], [3.67, 4.173, 22.316], [9.96, 0.637, 18.658], [6.025, 9.445, 19.117], [1.304, 4.238, 17.46], [1.084, 5.926, 21.208], [7.318, 9.356, 17.581], [6.033, 5.952, 19.047], [6.333, 5.92, 21.213], [7.447, 7.672, 20.926], [4.919, 4.171, 20.731], [10.171, 0.672, 20.729], [0.814, 9.464, 18.976], [10.216, 5.925, 22.682], [1.929, 6.141, 17.002], [6.024, 0.568, 17.106], [3.228, 0.706, 16.939], [2.197, 7.676, 20.92], [2.198, 0.675, 20.923], [3.52, 9.471, 18.755], [6.332, 2.418, 21.214], [7.379, 2.257, 17.199], [1.081, 9.425, 21.209], [3.713, 3.385, 15.641], [4.588, 0.721, 18.59], [10.211, 9.425, 22.684], [1.084, 2.424, 21.211], [2.522, 2.424, 22.74], [6.338, 4.013, 17.362], [8.471, 7.639, 16.882], [8.735, 5.886, 18.761], [0.806, 6.077, 19.019], [4.958, 9.42, 22.682], [8.92, 4.169, 22.312], [4.964, 2.42, 22.688], [4.966, 5.924, 22.688], [7.769, 9.421, 22.747], [2.198, 4.174, 20.925], [6.02, 7.733, 17.204], [10.071, 4.194, 18.613], [10.17, 4.17, 20.726], [2.03, 9.514, 17.112], [9.716, 9.666, 14.78], [9.819, 7.648, 15.412], [0.539, 4.766, 12.63], [8.841, 2.478, 18.635], [3.916, 1.975, 13.984], [8.884, 4.335, 16.832], [9.623, 1.031, 15.455], [1.781, 9.713, 15.029], [8.576, 0.429, 17.146], [6.608, 1.405, 13.744], [9.036, 5.53, 12.681], [1.386, 5.979, 13.882], [5.171, 7.454, 14.656], [4.889, 10.235, 15.364]]}, "structure_after_r2SCAN": {"cell_angstrom": [10.5, 10.5, 28.0], "elements": "Si Si O O O O Si Si O Si Si Si O O Si O O O O O Si Si Si O Si Si O O Si Si O Si O O O O O Si Si O O O O O O O O O O O Si O Si O O O Si O O O Si O O O O O O O O Si Si O O O O O Hf Hf Hf O O O Hf O O O O O Hf O Hf O Hf O O O O Hf O O Hf O Hf Hf Hf O O Hf Hf O Hf O O O O O Hf O O O O O Hf Hf Hf O Hf O Hf O O O O O O Hf O O O O O Hf O Hf O Mg O O Ag O Mg O O Ag Mg Mg Ag Ag", "tags": "11101110100010000010101010011111000100001110011001001010010111100110010111211111121212222121212112221222111211222212111221212112221111222222112111111111111111", "positions_angstrom": [[0.29, 9.133, 13.771], [8.222, 0.96, 9.244], [1.998, 5.814, 9.662], [2.651, 1.291, 7.249], [4.675, 0.77, 12.261], [6.018, 9.024, 11.958], [4.53, 9.653, 12.219], [8.625, 1.405, 6.14], [7.824, 7.036, 12.592], [2.862, 2.906, 7.18], [1.826, 6.92, 8.532], [10.411, 3.842, 6.09], [3.962, 9.043, 13.604], [6.499, 3.457, 7.413], [7.624, 4.631, 7.457], [4.256, 3.054, 6.258], [7.015, 5.874, 6.633], [8.949, 10.359, 5.717], [5.452, 6.531, 11.511], [7.37, 8.236, 5.591], [0.234, 0.502, 11.147], [3.783, 0.12, 7.287], [2.598, 4.343, 9.926], [3.461, 9.398, 6.256], [6.727, 7.605, 11.597], [7.291, 8.768, 8.798], [8.755, 1.414, 7.783], [2.75, 5.62, 14.988], [0.176, 3.54, 11.508], [7.734, 3.881, 10.278], [0.064, 1.962, 11.897], [5.135, 4.966, 11.766], [2.096, 7.242, 5.386], [6.136, 8.044, 7.908], [7.091, 1.838, 5.654], [0.064, 5.451, 15.332], [9.135, 4.276, 7.003], [0.604, 6.722, 5.874], [6.324, 7.329, 6.444], [3.176, 3.6, 8.638], [-0.1, 2.666, 15.386], [0.36, 9.924, 12.341], [7.632, 2.312, 9.918], [7.843, 4.937, 9.021], [9.776, 2.42, 5.508], [7.429, 7.9, 10.139], [1.635, 8.367, 9.273], [1.421, 3.504, 6.673], [3.222, 7.095, 7.709], [9.172, 4.124, 11.048], [3.409, 7.758, 6.231], [8.639, 8.682, 7.838], [4.144, 4.731, 14.856], [4.869, 7.239, 5.722], [3.442, 9.134, 11.119], [10.0, 7.893, 5.609], [8.78, 8.806, 6.19], [1.564, 0.304, 10.22], [7.026, 10.352, 9.045], [6.497, 4.185, 11.284], [9.558, 4.097, 15.198], [4.656, 4.587, 13.282], [1.314, 3.471, 10.363], [5.224, 0.85, 7.062], [3.758, 9.966, 8.748], [8.677, 4.378, 13.925], [3.836, 4.476, 10.934], [0.204, 5.249, 5.253], [0.657, 6.54, 7.491], [2.59, 9.579, 9.834], [5.748, 2.313, 6.541], [9.413, 0.365, 10.184], [3.191, 5.529, 18.102], [5.587, 2.123, 18.907], [7.316, 2.247, 22.534], [0.401, 2.1, 18.81], [6.772, 5.784, 17.122], [4.42, 3.923, 18.446], [4.113, 7.498, 18.38], [2.762, 7.619, 16.831], [3.086, 2.43, 18.319], [2.066, 5.752, 22.528], [9.478, 7.464, 18.418], [9.758, 2.25, 22.477], [7.569, 1.94, 15.105], [7.318, 5.746, 22.529], [2.059, 9.251, 22.531], [9.711, 7.503, 20.52], [8.462, 7.499, 22.107], [0.212, 7.622, 16.765], [5.876, 9.247, 21.006], [0.211, 0.492, 16.807], [8.463, 0.496, 22.109], [8.297, 9.128, 18.797], [6.989, 3.994, 20.717], [5.389, 5.564, 15.519], [0.16, 7.501, 13.546], [3.21, 0.498, 22.107], [4.462, 0.497, 20.522], [6.991, 0.495, 20.721], [1.452, 2.148, 16.969], [4.462, 7.496, 20.52], [3.21, 7.5, 22.104], [3.212, 3.999, 22.108], [9.5, 0.434, 18.451], [5.588, 9.312, 18.92], [0.912, 4.056, 17.331], [0.626, 5.752, 21.001], [6.881, 9.204, 17.391], [5.614, 5.786, 18.854], [5.876, 5.746, 21.006], [6.99, 7.498, 20.719], [4.462, 3.997, 20.524], [9.713, 0.498, 20.521], [0.366, 9.27, 18.788], [9.759, 5.751, 22.474], [1.545, 5.952, 16.846], [5.615, 0.454, 16.924], [2.782, 0.552, 16.753], [1.74, 7.502, 20.712], [1.741, 0.501, 20.715], [3.094, 9.314, 18.561], [5.875, 2.244, 21.007], [6.982, 2.108, 16.955], [0.623, 9.252, 21.002], [3.704, 3.31, 15.525], [4.15, 0.57, 18.398], [9.754, 9.252, 22.476], [0.626, 2.25, 21.004], [2.065, 2.251, 22.532], [6.013, 3.872, 17.188], [8.065, 7.499, 16.673], [8.343, 5.72, 18.576], [0.4, 5.933, 18.808], [4.501, 9.247, 22.474], [8.463, 3.995, 22.104], [4.507, 2.247, 22.48], [4.508, 5.751, 22.48], [7.311, 9.247, 22.539], [1.741, 4.0, 20.717], [5.606, 7.596, 17.057], [9.634, 4.058, 18.391], [9.712, 3.996, 20.518], [1.623, 9.323, 16.937], [9.387, 9.503, 14.53], [9.391, 7.522, 15.18], [0.558, 4.704, 12.527], [8.441, 2.325, 18.369], [3.7, 1.953, 13.806], [8.584, 4.254, 16.559], [9.269, 0.846, 15.263], [1.446, 9.425, 14.872], [8.147, 0.245, 16.916], [6.372, 1.406, 13.48], [9.118, 5.632, 12.583], [1.287, 5.933, 13.764], [4.941, 7.453, 14.537], [4.657, 10.198, 15.182]]}, "run_times": ["melt and quench of 2 cells with the learned potential PET-MAD, 64 runs (158 atoms): 2,712 to 5,168 s each on 4 vCPUs (AMD EPYC, Intel Xeon).", "r²SCAN relaxation, 124 runs (158 atoms): 103 to 993 s each on 16 vCPUs (AMD EPYC, Intel Xeon).", "HSE06 single point, 3 runs (158 atoms): 887 to 1,082 s each on 16 vCPUs (Intel Xeon)."]}